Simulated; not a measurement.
{"formula": "Ta4Nb4V", "space_group": "I4/mmm", "property": "Bader charges", "method": {"name": "r²SCAN, with Bader's analysis of the density", "program": "our DFT code", "known_error": "In our tests on over 100 crystals, our DFT code's and VASP's mean charges of an element differed by 0.01 e in the median, and by about 0.3 e at most, in perchlorates, where our DFT code's match a calculation with all the electrons."}, "notes": ["A Bader charge is not an oxidation state: in a salt it's usually smaller, and in an alloy it also counts how the atoms share the space.", "Our own script averages the atoms' charges, and gives any maximum of the density on a bond between two like atoms of a non-metal or metalloid to those atoms.", "Electrons between the atoms, as in an electride, count as an atom's unless the density has a maximum there.", "The values leave out spin–orbit coupling.", "The remaining notes are on the crystal's structure and ground state.", "r²SCAN can give a metal moments that are too large, or that the real one lacks, and can choose the wrong order."], "structure": {"cell": {"a": 9.828, "c": 3.292}, "sites": [["Ta", "8h", 0.3369, 0.3369, 0], ["Nb", "8i", 0.3313, 0, 0], ["V", "2a", 0, 0, 0]], "relaxed_in": "r²SCAN", "starting_structure": "a calculated one from the Alexandria database"}, "values": {"mean_charges_e": {"Ta": -0.12, "Nb": 0.05, "V": 0.28}, "mean_basin_volumes_Å3": {"Ta": 19.0, "Nb": 17.4, "V": 13.4}}, "ground_state": {"method": "r²SCAN", "program": "our DFT code", "energy_above_hull_meV_per_atom": 28, "magnetic_order": "antiferromagnetic"}, "run_times": {"this_property": ["Our DFT code, r²SCAN single point with Bader charges (18 atoms, 288 k-points, spin-polarised): 74 s on 16 vCPUs (AMD EPYC)."]}}